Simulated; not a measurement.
{"subject": "InAs with Bi on 1.56% of the As sites (2.8×10²⁰ cm⁻³)", "series": ["Dopants on 1.56% of the As sites of InAs (2.8×10²⁰ cm⁻³)", "Bi on As in InAs"], "host": {"name": "InAs", "space_group": "F-43m", "conventional_vectors_ang": {"a": [6.082, 0.0, 0.0], "b": [0.0, 6.082, 0.0], "c": [0.0, 0.0, 6.082]}, "about": "Its lattice was relaxed beforehand in our DFT code, with r²SCAN+rVV10.", "conduction_edge_at": "Γ", "valence_edge_at": "Γ"}, "cell": {"about": "One neutral dopant in a periodic cell with the undoped lattice, so the dopants form an ordered array, all of them substitutional, with no pairs, clusters or compensating defects. It doesn't show whether so much can be dissolved, or how much of it would be active in a real sample. In particular, one neutral dopant can't form a negative DX centre by taking another's electron.", "formula": "In64As63Bi", "nearest_dopants_apart_ang": 17.2, "vectors_ang": [[0.0, 12.165, 12.165], [12.165, 0.0, 12.165], [12.165, 12.165, 0.0]]}, "structure": {"method": "r²SCAN in VASP 6.6.1 (our patched build), on a k-mesh of 3×3×3, through Γ, with our own optimiser. PBEsol first relaxed 6 starts with no symmetry in a cell of 64 atoms: the dopant on its site, with its neighbours moved out or in, with a bond broken in either of two ways, and shaken. r²SCAN then relaxed the lowest few there, each with the symmetry that it nearly had, and the best once more with no symmetry and a bond stretched. The lowest, and up to three others that might be lower at this concentration, were then relaxed in this cell. A form with less symmetry is taken only if it's lower by about 0.03 eV. In r²SCAN, a dopant whose valence differs from the replaced atom's began with a moment, and unless one is given lost it, or was lower without it. A hybrid's own relaxation, which wasn't run, might trap a carrier that this leaves free.", "site": "As site, beside 4 In", "point_group": "-43m", "keeps_the_site's_symmetry": true, "dopant's_move_ang": 0.0, "bonds_ang": ["In 2.817", "In 2.817", "In 2.817", "In 2.817"], "the_replaced_atom's_bonds_ang": ["In 2.634", "In 2.634", "In 2.634", "In 2.634"], "atoms_near_the_dopant_ang": ["Bi 0.000 0.000 0.000", "In -1.626 1.626 1.626", "In 1.626 -1.626 1.626", "In -1.626 -1.626 -1.626", "In 1.626 1.626 -1.626"]}, "lattice_strain": {"method": "r²SCAN in VASP 6.6.1 (our patched build): the doped cell's stress, less the undoped cell's and corrected for the plane waves' cutoff and the forces left on its atoms, over the host's stiffness. This is the strain that would free the cell, to first order, averaged over the dopant's orientations. It includes the free carriers' own effect. The bands below are at the undoped lattice, and the gap's further change is the undoped host's under this strain, in r²SCAN.", "known_error": "Against measured lattices, for 17 dopants in Si, Ge, diamond, GaAs, GaSb and two oxides, the median error in the strain over the dopants' density was 0.25 Å³, or 9%, with every sign right, which passed our check. In those oxides, Nb's in SrTiO₃ was 1% too large, and Sn's in In₂O₃ 37% too small. It has no layered host.", "mean_linear_strain_percent": 0.159, "linear_strain_over_the_dopants'_density_ang3": 5.71, "gap's_further_change_eV": -0.026}, "bands": {"method": "Each method is a self-consistent run in VASP 6.6.1 (our patched build) on the structure above, with a Gaussian smearing of 0.08 eV and no spin–orbit coupling. Our own script unfolds its orbitals by projecting them on the host's Bloch states. A doped cell's band edge is where most of the weight of the host's edge state has gone, so the dopant's own states may lie in the gap beyond it. Where the dopant splits degenerate states, an edge or valley is the mean of those that fold onto one k-point of the cell. Changes are from the same cell with no dopant, and an edge's own shift is against the mean potential at the cores of the host's atoms beyond the dopant's neighbours. A share on an atom is that of the weight within all the atoms' spheres. Carriers count as free where over half of their orbital (or 35%, if that gives a whole number of them) lies on the host's few states nearest the edge, or nearly all on its nearest dozen, and the edge itself holds some. Two filled orbitals that share one such state evenly count as one. The plane waves reach 330 eV, with the PAW files As_GW, Bi_d_GW and In_d_GW. The array folds host states near the conduction edge onto each other, and the dopant's self-consistent potential mixes them. The scattering potential is the root-mean-square matrix element between those that first become nearly level, about 1.25 eV from the edge and 0.45 Å⁻¹ apart, times the cell's volume. Where a second band is nearly level at the same wavevector, the mean includes the element with it too, which may be zero by symmetry. In the Born approximation the rate of scattering between them goes as its square. It isn't a mobility, and says nothing of scattering between other states. It's left out where the dopant mixes them strongly with further levels.", "known_error": "For 11 isovalent dopants in tetrahedral hosts and In₂O₃, HSE06's change of gap, with the lattice free, always had the measured sign, and a median error of 0.02 eV, or 18% (15 to 34% in the meta-GGAs). It missed our check on the differences between one host's dopants. In our tests on F in ZnO and Al in Si, a cutoff of 620 eV with finer grids moved the meta-GGAs' change of gap, Fermi level and mass by at most 1%. For Al in 54 atoms of Si, a finer k-mesh moved HSE06's by 3%, 1% and under 1%. The array's shape matters. For 147 dopants in two shapes of cell, scaled to one concentration, r²SCAN's change of gap differed by a median of 0.012 eV (28% of it), and for one in ten by over 0.04 eV, or more than its own size. ", "r²SCAN, a meta-GGA": {"k_mesh": "3×3×3, through Γ", "spin": "It was run without spin.", "outcome": "It gives no free carriers.", "gap_change_eV": -0.027, "conduction_edge": {"shift_eV": 0.011, "weight_kept_percent": 99, "on_the_dopant_percent": 0.5}, "valence_edge": {"shift_eV": 0.038, "weight_kept_percent": 95, "on_the_dopant_percent": 4.4}, "conduction_band_at_the_level_that_one_electron_for_each_dopant_would_reach": {"slope_over_the_undoped_band's": 1.0, "at_each_pair_of_k_points": [1.0, 1.0, 1.0, 1.0], "with_only_the_seven_nearest_put_down_to_the_array": 1.0, "with_the_array's_own_slowing": 1.0, "weight_kept_percent": 99, "on_the_dopant_percent": 0.4, "on_the_replaced_atom_when_undoped_percent": 0.6}, "scattering_potential_for_electrons_eV_ang3": 50.0}, "TASK, a meta-GGA made for band gaps": {"k_mesh": "3×3×3, through Γ", "spin": "It was run without spin.", "outcome": "It gives no free carriers.", "gap_change_eV": -0.035, "conduction_edge": {"shift_eV": 0.009, "weight_kept_percent": 99, "on_the_dopant_percent": 0.6}, "valence_edge": {"shift_eV": 0.044, "weight_kept_percent": 95, "on_the_dopant_percent": 4.9}, "conduction_band_at_the_level_that_one_electron_for_each_dopant_would_reach": {"slope_over_the_undoped_band's": 1.0, "at_each_pair_of_k_points": [1.0, 1.0, 1.0, 1.0], "with_only_the_seven_nearest_put_down_to_the_array": 1.0, "with_the_array's_own_slowing": 1.0, "weight_kept_percent": 99, "on_the_dopant_percent": 0.5, "on_the_replaced_atom_when_undoped_percent": 0.7}, "scattering_potential_for_electrons_eV_ang3": 54.0}, "LAK, a meta-GGA made for gaps and bonding": {"k_mesh": "3×3×3, through Γ", "spin": "It was run without spin.", "outcome": "It gives no free carriers.", "gap_change_eV": -0.04, "conduction_edge": {"shift_eV": 0.008, "weight_kept_percent": 99, "on_the_dopant_percent": 0.6}, "valence_edge": {"shift_eV": 0.049, "weight_kept_percent": 93, "on_the_dopant_percent": 5.5}, "gap_between_the_cell's_filled_and_empty_bands_at_the_k_points_run_eV": 0.549, "conduction_band_at_the_level_that_one_electron_for_each_dopant_would_reach": {"slope_over_the_undoped_band's": 1.0, "at_each_pair_of_k_points": [1.0, 1.0, 1.0, 1.0], "with_only_the_seven_nearest_put_down_to_the_array": 1.0, "with_the_array's_own_slowing": 1.0, "weight_kept_percent": 99, "on_the_dopant_percent": 0.5, "on_the_replaced_atom_when_undoped_percent": 0.6}, "scattering_potential_for_electrons_eV_ang3": 46.0}, "no_result": {"HSE06": "It wasn't run in this cell."}}, "run_times": ["PBEsol relaxation of a doped cell in VASP, 6 runs (64 atoms): 251 to 522 s each on 8 vCPUs (AMD EPYC).", "r²SCAN relaxation of a doped cell in VASP (64 atoms): 629 s on 16 vCPUs (AMD EPYC).", "r²SCAN relaxation of a doped cell in VASP, 3 runs (64 to 128 atoms): 2,518 to 7,197 s each on 32 vCPUs (AMD EPYC).", "r²SCAN bands of the doped cell in VASP (128 atoms): 3,766 s on 32 vCPUs (Intel Xeon).", "r²SCAN bands of the undoped cell in VASP (128 atoms): 3,696 s on 32 vCPUs (AMD EPYC).", "TASK bands of the doped cell in VASP (128 atoms): 2,778 s on 32 vCPUs (Intel Xeon).", "TASK bands of the undoped cell in VASP (128 atoms): 4,519 s on 32 vCPUs (AMD EPYC).", "LAK bands of the doped cell in VASP (128 atoms): 2,596 s on 32 vCPUs (AMD EPYC).", "LAK bands of the undoped cell in VASP (128 atoms): 5,405 s on 32 vCPUs (AMD EPYC).", "r²SCAN stress of the doped cell in VASP (128 atoms): 4,592 s on 32 vCPUs (AMD EPYC).", "r²SCAN stress of the undoped cell in VASP (128 atoms): 3,291 s on 32 vCPUs (AMD EPYC)."]}